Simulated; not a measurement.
{"formula": "BP", "space_group": "F-43m", "property": "elastic stiffness", "method": {"name": "r²SCAN, from the stresses under strains of about 1% with the atoms relaxed, at 0 K", "program": "dft", "known_error": "In our tests of r²SCAN on semiconductors and insulators without moments, the bulk modulus was typically 6% from the measured one (167 crystals), and the shear modulus 4%, mostly too high (57)."}, "notes": ["The constants are the independent ones, in Voigt's notation.", "The first three moduli are a polycrystal's, as Hill's means of Reuss's and Voigt's bounds, and they give the sound speeds and the Debye temperature. The hydrostatic bulk modulus is a single crystal's, in the limit of zero pressure. The minimum conductivity is Cahill's estimate of what vibrations alone would carry in the same solid fully disordered, at high temperature, and isn't the crystal's.", "An elastically stable crystal can still have unstable vibrations.", "The remaining notes are on the crystal's structure and ground state.", "The gap in r²SCAN is typically 20 to 30% too narrow, by our tests."], "structure": {"cell": {"a": 4.537}, "sites": [["B", "4a", 0, 0, 0], ["P", "4c", 0.25, 0.25, 0.25]], "relaxed_in": "r²SCAN", "starting_structure": "a measured one from the Crystallography Open Database"}, "values": {"bulk_modulus_GPa": 169, "shear_modulus_GPa": 174, "young_modulus_GPa": 388, "poisson_ratio": 0.12, "elastically_stable": true, "elastic_constants_GPa": {"C11": 361, "C12": 73.5, "C44": 197}, "density_g_per_cm3": 2.97, "hydrostatic_bulk_modulus_GPa": 169, "bulk_modulus_bounds_GPa": [169, 169], "shear_modulus_bounds_GPa": [172, 176], "universal_anisotropy_index": 0.12, "bulk_over_shear_modulus": 0.97, "young_moduli_along_x_y_z_GPa": [336, 336, 336], "linear_compressibilities_along_x_y_z_per_TPa": [1.97, 1.97, 1.97], "longitudinal_sound_speed_km_per_s": 11.6, "transverse_sound_speed_km_per_s": 7.65, "mean_sound_speed_km_per_s": 8.37, "debye_temperature_K": 1099, "minimum_lattice_thermal_conductivity_W_per_m_K": 2.9}, "measured": ["The measured bulk modulus is 173 GPa, at room temperature, from the elastic constants, on single crystals (Mahat et al., Physical Review Materials, 2021).", "The measured isotropic Young's modulus is 362 ± 36 GPa, with some residual porosity, by nanoindentation, on a polycrystal (Solozhenko and Bushlya, arXiv:1901.06272, 2019).", "The measured hardness is 28 GPa, a Vickers hardness, under 10 N, by indentation, on a polycrystal (Mukhanov et al., arXiv:1401.2547, 2014).", "The measured elastic constants are C₁₁ = 354 GPa, C₁₂ = 83 ± 15 GPa and C₄₄ = 190 GPa, at room temperature, by picosecond interferometry, on single crystals (Mahat et al., Physical Review Materials, 2021).", "Crystals usually soften as they warm, so a modulus that is measured at room temperature tends to lie below the true one at 0 K.", "A hardness depends on the load, and on the sample's defects and grain size.", "Measured: C11 315 GPa (cubic, single crystal, 298 K).", "Measured: C11 315 GPa (zincblende).", "Measured: C12 100 GPa (zincblende, 298 K, Brillouin scattering).", "Measured: C12 100 GPa (293 K).", "Measured: C44 160 GPa (293 K).", "Measured: Debye temperature 985 K.", "Measured: Debye temperature 975 K (adamantine, single crystal).", "Measured: Poisson's ratio 0.19.", "Measured: Young's modulus 362 GPa (polycrystal, nanoindentation).", "Measured: Young's modulus 324 GPa.", "Measured: bulk modulus 175 GPa (polycrystal, 298 K).", "Measured: density 2.97 g/cm³ (cubic).", "Measured: density 2.97 g/cm³ (cubic, theoretical density).", "Measured: shear modulus 136 GPa."], "ground_state": {"method": "r²SCAN", "program": "dft", "energy_above_hull_meV_per_atom": 0, "magnetic_order": "none"}, "run_times": {"this_property": ["r²SCAN relaxation in a fixed cell for the elastic constants, 2 runs (2 atoms, 9×9×9 k-mesh, 3 steps): 5 s each on 4 vCPUs (Intel Xeon)."]}}